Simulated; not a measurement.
{"formula": "Cs2SnI6", "space_group": "Fm-3m", "property": "the gap and the moments in HISS, a hybrid with two range separations", "method": {"name": "a middle-range hybrid, starting from the crystal as relaxed in r²SCAN+rVV10", "program": "dft", "run_in": "HISS", "in_general": "HISS has exact exchange only at middle range (Lucero et al., 2012). Spin–orbit coupling and zero-point motion are left out. Allowing for those, in our tests it usually beat HSE06 in main-group semiconductors above 1.5 eV (tetrahedral ones mostly within 0.3), copper and silver halides, and wide-gap ionic crystals, though there it stays too narrow. Narrower gaps were too wide, and transition-metal oxides' by up to 3 eV. The DFT code gives the levels and the moments, and our own scripts find the band edges among them.", "caveats": ["Spin–orbit coupling, which is left out, may narrow this gap. In our tests on 207 iodides, pooled over methods from PBE and r²SCAN to hybrids and G₀W₀, it took 0.2 eV off the gap in the median, and up to 0.5.", "The authors of HISS fitted its three parameters partly to the band gaps of a small set of solids, and this crystal may have been among them."]}, "notes": ["The DFT code calculated the crystal as relaxed in r²SCAN+rVV10, with no atom moved, in HISS, which has exact exchange only at middle range, on PBE: at most 36%, where two electrons are 0.8 Å apart, and none where they meet or are far apart."], "structure": {"cell": {"a": 11.613}, "sites": [["Cs", "8c", 0.25, 0.25, 0.25], ["Sn", "4a", 0, 0, 0], ["I", "24e", 0.2474, 0, 0]], "relaxed_in": "r²SCAN+rVV10", "starting_structure": "a measured one from the Crystallography Open Database"}, "values": {"band_gap_by_HISS_in_eV": 1.02, "excess_of_the_least_direct_gap_over_the_band_gap_by_HISS_in_eV": 0}, "notes_on_the_results": {"notes": ["Band gap (HISS): 1.02 eV, direct, at Γ. Spin–orbit coupling, which is left out, may narrow this gap. In our tests on 207 iodides, pooled over methods from PBE and r²SCAN to hybrids and G₀W₀, it took 0.2 eV off the gap in the median, and up to 0.5. r²SCAN+rVV10's own gap is 0.26 eV, and direct."]}, "run_times": {"this_calculation": ["HISS single point (9 atoms, 4×4×4 k-mesh): 54 s on 16 vCPUs (Intel Xeon).", "HISS single point with band energies (9 atoms, 4×4×4 k-mesh, bands at 2 k-points): 2.0 min on 16 vCPUs (Intel Xeon).", "Together these used 47 vCPU-minutes."]}}